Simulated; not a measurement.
{"formula": "Cs2RbInP2", "space_group": "Ibam", "property": "point defect", "of": {"defect": "In on Rb's site"}, "method": {"name": "HSE06 supercell at one k-point, with the atoms held where r²SCAN+rVV10 left them after a search in PBEsol, and corrected for its size", "program": "VASP 6.6.1, with our DFT code for the band gap and the permittivities, and pydefect 0.10.1 for the correction"}, "notes": ["Charges from +2 to −2 were calculated, in a supercell of 48 atoms whose images lie 10.4 Å apart. There, at one mean-value k-point, away from Γ, VASP relaxed 20 defect structures with PBEsol, and then, with r²SCAN+rVV10, the best at each charge that the defect held. A relaxation stops, often at its first step in the second functional, once it is predicted to gain under 4 meV more in the first or 8 meV in the second, and that gain is counted. One that runs out of steps may have up to 50 meV left. The size correction (after Kumagai and Oba) uses a static permittivity of 9.5 to 14.1 by axis.", "Only the nearest neighbours are listed, so longer bonds may be left out.", "The remaining notes are on the crystal's structure and ground state.", "The gap in r²SCAN+rVV10 is typically 20 to 30% too narrow, by our tests."], "structure": {"cell": {"a": 7.793, "b": 15.658, "c": 6.931}, "sites": [["Cs", "8j", 0.2345, 0.3218, 0], ["Rb", "4a", 0, 0, 0.25], ["In", "4b", 0.5, 0, 0.25], ["P", "8j", 0.1808, 0.5909, 0]], "relaxed_in": "r²SCAN+rVV10", "starting_structure": "a calculated one from the Alexandria database"}, "values": {"host_band_gap_eV": 1.55, "stable_charges": [2, 0], "further_charges_may_be_stable": true, "transition_levels": [{"charges": "+2/0", "above_valence_band_eV": 0.43, "below_conduction_band_eV": 1.12}]}, "ground_state": {"method": "r²SCAN+rVV10", "program": "our DFT code", "energy_above_hull_meV_per_atom": 0, "magnetic_order": "none"}, "notes_on_the_results": {"notes": ["VASP then ran HSE06 on four of the defect's structures and on the perfect cell, with the atoms held. Those are the states that were stable in r²SCAN or might become so, and the hybrid hasn't tested any other charge. The valence-band top is the perfect cell's highest level, moved by r²SCAN's step from its k-point to the true top, and the gap of 1.6 eV is HSE06's by our DFT code.", "As the Fermi level rises through the gap, the defect's charge goes from +2 to 0. (+2/0) lies 0.43 eV above the valence-band top and 1.12 eV below the conduction-band bottom. It takes more than one electron at once, but there the charge +1 lies 0.03 eV higher, so near that a negative U isn't shown. No negative state was found to be stable in the gap (though the crossing (0/−1) lies only 0.15 eV inside the conduction band).", "Counting from the valence-band top, the study from r²SCAN+rVV10's energies, in the same gap, has (+2/+1) at 0.36 eV; (+1/0) at 0.44 eV.", "At a charge of +2, it has 4 P at 2.62 to 2.89 Å, 2 In at 3.44 to 3.74 Å, 2 Rb at 3.63 Å and 4 Cs at 3.76 to 4.03 Å, where Rb had 4 P at 3.35 Å, 2 Rb at 3.47 Å, 4 Cs at 3.88 Å and 2 In at 3.90 Å, and 2 P atoms have moved 0.9 Å towards the defect's site. At a charge of 0, it has 2 P at 2.80 to 2.83 Å, 1 In at 3.40 Å, 2 Rb at 3.48 Å and 4 Cs at 3.67 to 3.95 Å, where Rb had 4 P at 3.35 Å, 2 Rb at 3.47 Å, 4 Cs at 3.88 Å and 2 In at 3.90 Å (of which 1 In is now 4.50 Å away and 2 P are now 3.90 to 3.98 Å away), and lies 0.6 Å off the site."], "on_the_method": {"known_error": "This sort of defect wasn't checked systematically, but donors' levels deeper than 0.1 eV were 0.3 eV from measured ones on average, and anion vacancies' 0.5 eV."}}, "run_times": {"this_property": ["Our DFT code, r²SCAN single point, 2 runs (12 atoms): 11 s (24 k-points) and 16 s (96 k-points) on 4 vCPUs (Intel Xeon).", "Our DFT code, r²SCAN single point with band energies, 3 runs (12 atoms): from 14 s (48 k-points, bands at 4 k-points) to 22 s (24 k-points, bands at 30 k-points) on 4 vCPUs (Intel Xeon), summing to 52 s.", "Our DFT code, HSE06 single point with band energies (12 atoms, 32 k-points, bands at 2 k-points): 1.7 min on 16 vCPUs (AMD EPYC).", "Our DFT code, r²SCAN DFPT Γ-point phonons, permittivity and Born charges with their ground state (12 atoms, 48 k-points, further k-points of its own for the field's response): 43 s on 16 vCPUs (AMD EPYC).", "pydefect, finite-size charge corrections, 22 runs: 2 to 4 s each on 4 vCPUs, summing to 64 s.", "Its runs, timed or not, include those on the perfect crystal, and the semilocal search for the defect's structures."]}}